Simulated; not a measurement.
{"formula": "Hf2S", "space_group": "P-3m1", "property": "electron–phonon coupling and superconductivity", "method": {"name": "Harmonic phonons and their coupling to the electrons by linear response in PBEsol, with spin–orbit coupling, and then the isotropic Eliashberg equations, with an assumed μ* of 0.13, the conventional value (arXiv:cond-mat/9604124), which we take at the phonons' root mean square energy", "program": "dft", "known_error": "In our tests on 11 heavy superconductors it gave 0.4 to 3.4 times the measured transition temperatures, and typically 0.8 times."}, "notes": ["The mesh of phonons stands for a supercell 13 Å wide. The electrons' smearing of 0.4 eV, with which the phonons were calculated, can hide a weak charge-density wave. For the sums over the Fermi surface, the phonons and their coupling were interpolated onto a much denser mesh.", "With an eighth of the points on the mesh for the Fermi surface, λ comes out within 1%. The full mesh's density of states is within 3% of the converged one. The phonons' own mesh wasn't refined. At q = (0, 0, 0.5) and q = (0.5, 0, 0.5) in the reciprocal axes of the cell that is given, where a distortion would double the primitive cell, the phonons are merely interpolated, so an instability there could be missed.", "A transition temperature of zero means that none was found down to 0.1 K.", "It's in PBEsol since we don't run r²SCAN's linear response with spin–orbit coupling."], "caution": "Some of these results are doubtful; see the notes after them.", "values": {"electron_phonon_coupling_lambda": 0.19, "lambda_by_the_element_that_moves": {"Hf": 0.16, "S": 0.03}, "three_lowest_branches_share_of_lambda_percent": 37, "most_strongly_coupled_share_of_the_zone_that_gives_half_of_lambda_percent": 28, "superconducting_temperature_K": 0.0, "superconducting_temperature_at_other_mu_star_K": {"0.10": 0, "0.16": 0}, "superconducting_temperature_anisotropic_K": 0.0, "sommerfeld_coefficient_with_phonon_enhancement_mJ_per_K2_per_mol_of_formula_units": 2.0, "states_of_both_spins_at_fermi_level_per_eV_per_atom": 0.24, "plasma_energy_eV": 3.2, "root_mean_square_fermi_speed_1e6_m_per_s": 0.56, "coupling_weighted_logarithmic_mean_phonon_energy_meV": 15, "coupling_weighted_root_mean_square_phonon_energy_meV": 20, "lambda_times_mean_square_phonon_energy_meV2": 78, "phonon_energy_below_which_half_of_lambda_lies_meV": 15, "highest_phonon_energy_meV": 44}, "structure": {"cell": {"a": 3.429, "c": 5.688}, "sites": [["Hf", "2d", "1/3", "2/3", 0.294], ["S", "1a", 0, 0, 0]], "relaxed_in": "r²SCAN", "starting_structure": "a calculated one from the Alexandria database"}, "ground_state": {"method": "r²SCAN", "program": "dft", "energy_above_hull_meV_per_atom": 30, "magnetic_order": "none"}, "notes_on_the_results": {"notes": ["The values aren't for the structure given, but for the one to which it relaxes again in PBEsol without spin–orbit coupling, where its volume is 2.7% smaller.", "The remaining notes are on the crystal's structure and ground state.", "The crystal lies 30 meV per atom above another structure of this formula, one from the Materials Project in space group P6_3/mmc."]}, "run_times": {"this_property": ["PBEsol single point (3 atoms, 196 k-points): 2 s on 4 vCPUs (AMD EPYC 9R45).", "PBEsol relaxation, 2 runs (3 atoms): 6 s (847 k-points, 7 steps) and 30 s (4,356 k-points, 6 steps) on 4 vCPUs.", "PBEsol+SOC DFPT electron–phonon coupling with its ground state, Boltzmann resistivity and Eliashberg equations (3 atoms, 972 k-points, 36-point q-mesh, 18,432-point fine k- and q-mesh): 61 min on 60 vCPUs (Intel Xeon).", "Together these used 61 vCPU-hours."]}}